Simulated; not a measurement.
{"subject": "Diffusion of one Ga adatom on monolayer MoS₂", "series": ["Adatoms on monolayer MoS₂, in which the adatom changes", "Ga adatoms on free-standing monolayers, in which the monolayer changes"], "substrate": "The cell has Mo₁₆S₃₂ and one adatom, in 12.69 × 12.69 Å at 60°, and is 18.6 Å high. The sheet is free-standing, with no atom held, and its unstrained r²SCAN+rVV10 lattice constant is 3.172 Å. The clean slab was relaxed in each semilocal method, also from one random shake, which found nothing lower by over 0.02 eV.", "method": {"r²SCAN+rVV10": "Plane-wave PAW in the DFT code, with a cutoff of 450 eV (the middle of a smooth one), 2 × 2 k-points centred on Γ, Gaussian smearing of 0.01 eV extrapolated to zero, and a dipole correction. Spin is collinear, with a free moment. Each site and saddle is converged to 0.03 eV/Å on DFT's own forces, and each saddle's DFT curvature along its path is negative or nearly zero, unless a doubt says otherwise. Forces had an SCF tolerance of 1e-6 eV an atom, which is looser than the default. Each energy had the default, and the program's search for lower electronic states.", "rev-vdW-DF2": "Converged in the same way at its own lattice constant (-0.1%), with a cutoff of 420 eV. Its points began at r²SCAN+rVV10's, and it had no search of its own for other sites or paths.", "PBEsol": "Converged in the same way at its own lattice constant (-1.0%), with a cutoff of 420 eV. Its points began at r²SCAN+rVV10's, and it had no search of its own for other sites or paths.", "HSE06+D3(BJ)": "Single points on r²SCAN+rVV10's structures, at 420 eV, with the search for lower electronic states. D3 has its published weights, under which its coefficients can jump along a path, so the barriers are HSE06's without it. Only each route's highest saddle was repeated.", "search": "The learned potential PET-MAD-S v1.6.0, corrected to this case's 33 r²SCAN+rVV10 points, proposed the structures. From 6 unlike places it found 1 site and traced 1 path between sites. Exchange with the surface's atoms isn't covered. Every energy here is DFT's, but which sites a saddle joins, and the stability of each point in other directions, rest on that corrected potential.", "left_out": "The energies have no zero-point or thermal part, and no spin–orbit coupling. The cell is neutral, and the surface has no defects but those named."}, "known_errors": ["Against 87 measured barriers on flat faces, mostly of metals, r²SCAN+rVV10's median error is 26% (0.08 eV), more often too high than too low, which misses our mark of 20%. Between cases that share an adatom or a substrate and differ by over 0.1 eV, it has the right order in 169 of 186 pairs, with a mean error of 47% of the mean difference. The measurements have errors too, and those of different laboratories sometimes differ severalfold. Only 9 of them aren't on metals (Ge(001), Si(001), TiO2(110), graphene), and there the median error is 31% (0.09 eV), or 26% in PBEsol.", "Against 26 measured adsorption energies of metal atoms, nearly all on metals, r²SCAN+rVV10's median error is 26% (0.53 eV; always guessing the measured median gives 15%), and it binds too strongly in 21. That misses our mark of 10%.", "A harder search from other starts, begun on another potential, was made for 10 random cases of this sort. It changed 1 of 8 barriers by over 0.03 eV (+0.03 eV), and 1 more had a value in only one of the searches. Rearranged structures are only met by chance, and it met one over 0.1 eV below the usual search's lowest in none of those cases. In one its lowest site was 0.4 eV (15%) higher.", "In 5 random cases on sheets, a wider cell changed barriers by a mean of 0.01 eV (2% of their mean size) and at most 0.02 eV, and adsorption energies by a mean of 0.03 eV (1% of their mean size) and at most 0.08 eV. In 1 case the larger cell gave no barrier."], "meanings": "An adsorption energy is from the clean slab and the free atom, and is negative where the atom binds. A barrier for hopping is the highest saddle on the lowest route that was found from the adatom's lowest site to a copy of it, less that site's energy. A structure counts as rearranged, and not as a site, if an atom of the slab has left its place, or if the adatom lies over 2 Å below where it would touch the slab from above (by covalent radii).", "doubts": ["Some of these results are doubtful; see the notes after them."], "energies_eV": {"barrier for hopping, in the easiest direction": {"r²SCAN+rVV10": 0.17, "rev-vdW-DF2": 0.109, "PBEsol": 0.158, "HSE06": 0.234}, "adsorption energy": {"r²SCAN+rVV10": -1.368, "rev-vdW-DF2": -1.335, "PBEsol": -1.447, "HSE06+D3(BJ)": -1.555}}, "agreement_between_methods": ["The barrier for hopping spans 0.125 eV among these 4 methods, or 75% of their mean size.", "The adsorption energy spans 0.220 eV among these 4 methods, or 15% of their mean size.", "They agree on the sign of each energy that more than one of them gives."], "rates_per_second": {"about": "At 25, 100, 250 and 400 °C, for crossing one copy of that saddle from the site that its barrier counts from, by transition-state theory with no tunnelling or recrossing. Every method takes r²SCAN+rVV10's prefactors, which treat the adatom alone, on a held slab, as a quantum harmonic oscillator. The prefactors haven't been checked against measurements, and an error of 0.1 eV in a barrier changes a rate 49-fold at 25 °C and 5.6-fold at 400 °C.", "hopping, in the easiest direction": {"prefactor": "5.7e12, 5.7e12, 5.7e12, 5.6e12 (from vibrations of 2.2, 2.2 and 3.6 THz at the site, and 1.0 and 3.2 THz across the saddle)", "note": "The barrier is under 3 kT from 250 °C in rev-vdW-DF2, and from 400 °C in r²SCAN+rVV10 and PBEsol. The motion is then no longer by separate hops, and the rate is only a scale.", "r²SCAN+rVV10": "7.6e9, 2.9e10, 1.3e11, 3.0e11", "rev-vdW-DF2": "8.2e10, 1.9e11, 5.0e11, 8.6e11", "PBEsol": "1.2e10, 4.2e10, 1.7e11, 3.7e11", "HSE06": "6.3e8, 3.9e9, 3.1e10, 1.0e11", "fastest_over_slowest": "1.3e2, 49, 16, 8.6"}}, "routes_in_r²SCAN+rVV10": {"barrier for hopping, in the easiest direction": "Routes of this height span the whole plane. On the corrected potential one of them has 1 move, of 3.2 Å, and advances by (-3.2, 0.0) Å."}, "sites_and_saddles_in_r²SCAN+rVV10": {"lowest site": {"place": "the site above Mo", "nearest_neighbours_A": "3 S at 2.65, 1 Mo at 3.43", "height_over_the_clean_slab's_outermost_atom_A": 1.89, "most_displaced_atom_of_the_slab": "S, by 0.03 Å", "adatom's_Bader_charge_e": 0.67, "adatom's_Hirshfeld_moment_muB": 0.01, "cell's_moment_muB": 1.0, "highest_filled_and_lowest_empty_level_at_the_sampled_k_points_from_the_vacuum_eV": {"HSE06+D3(BJ)": [-3.86, -3.56]}, "atoms_around_the_adatom_A": "Ga 0.00 0.00 0.00; S -1.61 0.93 -1.89; S 0.01 -1.86 -1.88; S 1.62 0.93 -1.88; Mo 0.00 0.00 -3.43; S -3.19 -1.84 -1.88; S 0.01 3.69 -1.88; S 3.20 -1.84 -1.88"}, "saddle of the hop": {"energy_over_the_lowest_site_eV": 0.17, "place": "a hexagon's centre", "nearest_neighbours_A": "3 S at 2.75", "height_over_the_clean_slab's_outermost_atom_A": 2.1, "most_displaced_atom_of_the_slab": "S, by 0.04 Å", "adatom's_Bader_charge_e": 0.59, "adatom's_Hirshfeld_moment_muB": 0.2, "cell's_moment_muB": 1.0, "highest_filled_and_lowest_empty_level_at_the_sampled_k_points_from_the_vacuum_eV": {"HSE06+D3(BJ)": [-3.88, -3.61]}, "adatom's_rough_share_of_the_motion_along_the_path": 0.91, "atoms_around_the_adatom_A": "Ga 0.00 0.00 0.00; S 0.00 1.80 -2.08; S 1.56 -0.91 -2.08; S -1.56 -0.91 -2.08; Mo 1.59 0.91 -3.66; Mo -1.59 0.91 -3.66; Mo 0.00 -1.84 -3.66"}}, "clean_surface": {"band_edges_on_a_Γ_centred_3x3_mesh_from_the_vacuum_eV": {"r²SCAN+rVV10": [-6.16, -4.39], "HSE06+D3(BJ)": [-6.38, -4.23]}, "the_same_at_the_k_points_of_the_adatom's_runs,_which_can_miss_the_edges": {"r²SCAN+rVV10": [-6.16, -4.21], "HSE06+D3(BJ)": [-6.42, -4.01]}}, "free_atom": {"moment_muB": {"r²SCAN+rVV10": 1.0, "rev-vdW-DF2": 1.0, "PBEsol": 1.0, "HSE06+D3(BJ)": 1.0}}, "notes_on_the_results": {"doubts": ["For the saddle of the hop, the program warned in r²SCAN+rVV10 that it couldn't confirm the electronic state as the lowest.", "In r²SCAN+rVV10 the lowest site has partly filled or nearly touching levels, so the energy and moment there may depend on the cell and the k-mesh, and no polaron was sought.", "For the saddle of the hop, the program warned in rev-vdW-DF2 that it couldn't confirm the electronic state as the lowest.", "For the lowest site, the program warned in HSE06+D3(BJ) that D3's coefficients switch near this geometry, which affects the adsorption energy."]}, "run_times": ["r²SCAN+rVV10 scan of a sheet's lattice constant in the DFT code (3 atoms): 13 s on 8 vCPUs (AMD EPYC).", "r²SCAN+rVV10 relaxation of a clean slab (48 atoms): 111 s on 16 vCPUs (AMD EPYC).", "search for sites and paths on the learned potential PET-MAD-S v1.6.0 (49 atoms): 64 s on 8 vCPUs (Intel Xeon).", "r²SCAN+rVV10 single points that steer the search in the DFT code, 3 runs (49 atoms): 63 to 185 s each on 16 vCPUs (AMD EPYC).", "search for sites and paths on the learned potential PET-MAD-S v1.6.0, corrected to the DFT points so far, 3 runs (49 atoms): 97 to 284 s each on 8 vCPUs (AMD EPYC).", "r²SCAN+rVV10 points that settle a minimum, and its search for lower states, in the DFT code (49 atoms): 281 s on 16 vCPUs (AMD EPYC).", "r²SCAN+rVV10 points that settle a saddle, and its search for lower states, in the DFT code, 2 runs (49 atoms): 679 to 3,797 s each on 16 vCPUs (AMD EPYC, Intel Xeon).", "r²SCAN+rVV10 single point of a clean slab, with the search for lower states, in the DFT code (48 atoms): 105 s on 16 vCPUs (AMD EPYC).", "r²SCAN+rVV10 states of a free atom in the DFT code (1 atoms): 423 s on 8 vCPUs (Intel Xeon).", "r²SCAN+rVV10 single point of a clean slab, for its band edges, in the DFT code (48 atoms): 6 s on one H200.", "r²SCAN+rVV10 single points for the adatom's vibrations in the DFT code, 2 runs (49 atoms): 183 to 307 s each on 16 vCPUs (AMD EPYC, AMD EPYC 9755).", "rev-vdW-DF2 scan of a sheet's lattice constant in the DFT code (3 atoms): 16 s on 8 vCPUs (AMD EPYC).", "rev-vdW-DF2 relaxation of a clean slab, 2 runs (48 atoms): 12 to 43 s each on 16 vCPUs (AMD EPYC).", "rev-vdW-DF2 single point of a clean slab, with the search for lower states, in the DFT code (48 atoms): 37 s on 16 vCPUs (AMD EPYC).", "rev-vdW-DF2 states of a free atom in the DFT code (1 atoms): 117 s on 8 vCPUs (AMD EPYC).", "rev-vdW-DF2 points that settle a minimum, and its search for lower states, in the DFT code (49 atoms): 197 s on 16 vCPUs (AMD EPYC).", "rev-vdW-DF2 points that settle a saddle, and its search for lower states, in the DFT code (49 atoms): 449 s on 16 vCPUs (Intel Xeon).", "PBEsol scan of a sheet's lattice constant in the DFT code (3 atoms): 12 s on 8 vCPUs (AMD EPYC).", "PBEsol relaxation of a clean slab, 2 runs (48 atoms): 7 to 41 s each on 16 vCPUs (AMD EPYC).", "PBEsol single point of a clean slab, with the search for lower states, in the DFT code (48 atoms): 29 s on 16 vCPUs (AMD EPYC).", "PBEsol states of a free atom in the DFT code (1 atoms): 41 s on 8 vCPUs (AMD EPYC).", "PBEsol points that settle a minimum, and its search for lower states, in the DFT code (49 atoms): 137 s on 16 vCPUs (AMD EPYC).", "PBEsol points that settle a saddle, and its search for lower states, in the DFT code (49 atoms): 325 s on 16 vCPUs (Intel Xeon).", "HSE06+D3(BJ) single point of a clean slab, with the search for lower states, in the DFT code (48 atoms): 26 s on one H100.", "HSE06+D3(BJ) states of a free atom in the DFT code (1 atoms): 130 s on 8 vCPUs (Intel Xeon).", "HSE06+D3(BJ) single point of a clean slab, for its band edges, in the DFT code (48 atoms): 9 s on one H100.", "HSE06+D3(BJ) single points, with the search for lower states, in the DFT code (49 atoms): 97 s on one H100."]}